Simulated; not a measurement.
{"what": "The least recoil energy that knocks N off a surface, as in sputtering and in the ion step of plasma atomic layer etching", "surface": "bare Mo(110), then modified (added N: 4 in the cell, or 4.8 per nm²)", "kick": "It's given to the N atom, along the outward normal.", "series": "Other records change the material, its ending, the modifier, its coverage, the kicked atoms or the angle.", "method": "Born–Oppenheimer molecular dynamics in plane-wave PAW DFT, with r²SCAN in VASP, a cutoff of 400 eV and no dipole correction. It has a shifted 2×2 mesh, Gaussian smearing of 0.2 eV, whose free energy it follows, and the PAW files Mo and N.", "search": "The kicked atoms are given one common velocity, and the rest start still, at 0 K. Velocity Verlet moves them on VASP's forces, with no thermostat and a time step that keeps each move under about 0.1 Å. As bonds stretch, the electrons are solved again from spin-polarised starts, and a lower state is taken. A trial near the threshold then goes back to about where that state became the lower. The energy that it still gains is added to the outward motion of the kicked atoms and their ligands. A trial ends once the leading atom has turned back, or has come clear, with whatever it carries, by 2.5 Å more than the covalent radii's sum and at least 4 Å, or by 0.8 Å less once it's over the whole slab and pulled by under 0.2 eV/Å. One that does neither in 1.6 ps or 700 steps, or that nears the slab's next image, counts as not leaving. One that is clear counts as leaving if it has energy to spare. That is its kinetic energy along the normal, less the binding that remains and the numerical drift of the total energy, of which a hot molecule, or one with atoms that weren't kicked, is charged only its rise's share. The binding comes from the slab and the fragment calculated apart, each neutral and as it stands. Kicks are tried until one that takes it off and one that doesn't lie within 6%. That assumes that a stronger kick never does less, which can fail where the atom runs into others or can take them with it. Where that seemed likely, a weaker kick was tried too.", "limits": "This is one site and one direction, and counts only the first flight. What leaves is taken to be neutral, and the electrons stay in their lowest state that was found. Their total spin is free to change, which a real flight may be too quick for, and would then cost more. There are no vibrations, which would spread the threshold, and no spin–orbit coupling, which would lower it for a heavy open-shell atom. It isn't the ion energy at which sputtering begins, since an ion passes on only part of its energy, and that has to be turned outwards.", "check_against_measurements": "Three thresholds in r²SCAN were checked against electron-beam damage. A threshold's largest part is the energy to free an atom, which was checked by 24 elements' cohesive energies, without zero-point or spin–orbit terms. In r²SCAN those are a mean of 0.36 eV (6%) off, and the differences between elements 0.51 eV (25%), of which 94% have the right sign. The three thresholds meet the marks that were set beforehand, but those differences miss theirs, of 20%, so a comparison between elemental solids is rough. Its bonds to other elements weren't checked.", "slab": "Mo₆₀N₄, over 84 Å². The slab was cut from the bulk crystal, with 5 atomic layers. The lowest 2 are held at the bulk's places. The modified layer is the lowest, in r²SCAN+rVV10 in our DFT code, of those that learned potentials proposed after 6,957 trial structures. A plasma leaves a layer that is less ordered, and often thicker. Its lattice is r²SCAN+rVV10's, from our DFT code. Its free atoms were relaxed in r²SCAN in VASP, to a largest force of 0.03 eV/Å.", "threshold_in_r²SCAN": {"eV": 7.41, "between_eV": [7.216, 7.613], "found": "as the middle of those two kicks, to within 2.7%", "the_N_leaves_just_above_it_as": "N", "ratio_to_the_frozen_removal_energy": 1.04}, "the_kicked_atoms": {"about": "In r²SCAN, before the kick. Bonds are judged by distance, up to 1.25 times the covalent radii's sum, but none is counted between a compound's cations, and only one for an H on a non-metal. Bader's charges scatter by about 0.1 e between like atoms.", "kicked_mass_Da": 14.0, "depth_of_the_N_under_the_highest_atom_Å": 0.0, "bonds_to_the_rest_Å": {"N–Mo": [1.96, 1.97, 2.0]}, "Bader_charges_e": {"the_kicked_N": -1.11, "mean_of_the_atoms_that_hold_it": {"Mo": 0.53}}}, "frozen_removal_energy": {"about": "The energy to take the kicked atoms far away with every atom frozen, theirs and the slab's, as single points on the r²SCAN structure. The slab and the free atoms are each neutral, and each the lowest that a few starting spins led to. The other methods start from r²SCAN's electronic states, and only rVV10 has long-range dispersion. Nothing relaxes, so it's more than a desorption energy.", "eV": {"r²SCAN": 7.15, "r²SCAN+rVV10": 7.26, "PBEsol": 7.94, "RPBE": 6.9}, "the_methods": "agree that it costs energy", "spread_eV": 1.04, "spread_%_of_r²SCAN's": 14.5, "moments_in_r²SCAN_μB": {"free N": 3, "the slab that is left": 0.02}}, "trials_in_r²SCAN": [{"kick_eV": 7.216, "outcome": "the N turned back", "after_fs": 93, "steps_calculated": 54, "highest_rise_Å": 2.16, "gained_by_changes_of_spin_state_eV": 0.07, "drift_of_the_total_energy_%_of_the_kick": 0.5}, {"kick_eV": 7.613, "outcome": "N leaves", "after_fs": 76, "steps_calculated": 40, "highest_rise_Å": 2.87, "kinetic_energy_along_the_normal_eV": 0.26, "binding_that_remains_eV": 0.08, "spare_eV": 0.13, "gained_by_changes_of_spin_state_eV": 0.07, "drift_of_the_total_energy_%_of_the_kick": 0.7}, {"kick_eV": 10.32, "outcome": "N leaves", "after_fs": 34, "steps_calculated": 34, "highest_rise_Å": 2.76, "kinetic_energy_along_the_normal_eV": 3.14, "binding_that_remains_eV": 0.08, "spare_eV": 3.01, "gained_by_changes_of_spin_state_eV": 0.09, "drift_of_the_total_energy_%_of_the_kick": 0.4}], "the_slowest_flight_that_left": {"about": "In r²SCAN, after the kick of 7.613 eV. The rise, the kinetic energy and the pull are along the normal, for the centre of mass of the kicked atoms with any ligands that hung on them, less any that have broken away. Their moment is that within the PAW spheres, which hold only part of it.", "columns": ["fs", "rise_Å", "kinetic_energy_eV", "the_cell's_potential_energy_eV", "pull_back_eV_per_Å", "moment_μB"], "rows": [[5.48, 0.53, 5.69, 1.93, 5.97, 0.0], [12.61, 1.06, 2.43, 5.11, 5.98, 0.0], [23.8, 1.57, 1.04, 6.38, 1.56, 1.54], [39.74, 2.08, 0.52, 6.82, 0.64, 1.76], [59.39, 2.53, 0.31, 7.0, 0.28, 1.86]], "hardest_pull_eV_per_Å": 6.42, "at_a_rise_of_Å": 0.8, "as_N_comes_clear": {"angle_from_the_normal_deg": 20, "kinetic_energy_of_its_sideways_motion_eV": 0.04, "kinetic_energy_of_the_slab_eV": 0.31, "largest_move_of_an_atom_of_the_slab_Å": 0.23}}, "least_energy_of_a_particle_that_could_give_the_kick": {"about": "By the kinematics of one elastic head-on collision, from the r²SCAN threshold. They hold only for one direct hit from behind the atom, as by an electron that has crossed a thin foil, and aren't thresholds for a plasma's ions.", "an_ion_eV": {"He": 10.7, "Ne": 7.66, "Ar": 9.64, "Kr": 15.1, "Xe": 21.3}, "an_electron_keV": 45.3}, "tests_of_the_method": {"The frozen removal energy in r²SCAN on a shifted 4×4 mesh": {"eV": 7.14, "difference_eV": -0.02, "difference_%": -0.3}}, "structure": {"about": "In Å, with atoms counted from 0.", "cell": [[10.428, 0.0, 0.0], [-3.792, 8.044, 0.0], [0.0, 0.0, 24.0]], "symbols": ["Mo", "Mo", "Mo", "Mo", "Mo", "Mo", "Mo", "Mo", "Mo", "Mo", "Mo", "Mo", "Mo", "Mo", "Mo", "Mo", "Mo", "Mo", "Mo", "Mo", "Mo", "Mo", "Mo", "Mo", "Mo", "Mo", "Mo", "Mo", "Mo", "Mo", "Mo", "Mo", "Mo", "Mo", "Mo", "Mo", "Mo", "Mo", "Mo", "Mo", "Mo", "Mo", "Mo", "Mo", "Mo", "Mo", "Mo", "Mo", "Mo", "Mo", "Mo", "Mo", "Mo", "Mo", "Mo", "Mo", "Mo", "Mo", "Mo", "Mo", "N", "N", "N", "N"], "positions": [[-0.474, 4.692, 2.0], [0.0, 7.373, 2.0], [1.422, 0.67, 2.0], [1.896, 3.352, 2.0], [2.37, 6.033, 2.0], [4.266, 2.011, 2.0], [4.74, 4.692, 2.0], [5.214, 7.373, 2.0], [6.636, 0.67, 2.0], [7.11, 3.352, 2.0], [-2.844, 6.033, 2.0], [-0.948, 2.011, 2.0], [0.948, 5.362, 4.223], [5.214, 0.0, 4.223], [2.844, 1.341, 4.223], [3.318, 4.022, 4.223], [3.792, 6.703, 4.223], [5.688, 2.681, 4.223], [6.162, 5.362, 4.223], [0.0, 0.0, 4.223], [8.058, 1.341, 4.223], [-1.896, 4.022, 4.223], [-1.422, 6.703, 4.223], [0.474, 2.681, 4.223], [2.376, 6.038, 6.447], [6.633, 0.682, 6.45], [4.262, 2.016, 6.448], [4.748, 4.684, 6.448], [5.216, 7.376, 6.464], [7.11, 3.35, 6.463], [-2.852, 6.035, 6.448], [1.422, 0.671, 6.448], [-0.946, 1.995, 6.451], [-0.48, 4.693, 6.445], [-0.004, 7.379, 6.417], [1.897, 3.347, 6.424], [3.798, 6.679, 8.637], [8.078, 1.347, 8.766], [5.669, 2.66, 8.692], [6.152, 5.358, 8.762], [0.023, 0.004, 8.688], [-1.887, 3.997, 8.636], [-1.419, 6.705, 8.688], [2.85, 1.323, 8.601], [0.486, 2.692, 8.695], [0.942, 5.376, 8.588], [5.218, 0.005, 8.678], [3.31, 4.017, 8.707], [5.43, 7.514, 10.99], [-1.012, 2.276, 11.043], [6.862, 3.28, 10.996], [-2.775, 5.826, 10.815], [1.471, 0.69, 10.82], [-0.375, 4.788, 10.783], [-0.018, 7.403, 10.802], [4.229, 1.983, 10.815], [1.892, 3.363, 10.745], [2.214, 6.023, 10.79], [6.759, 0.475, 10.824], [4.566, 4.91, 11.049], [-3.91, 8.797, 11.986], [5.178, 3.258, 11.986], [3.814, 6.687, 11.825], [8.527, 3.994, 11.831]], "held_atoms": [0, 1, 2, 3, 4, 5, 6, 7, 8, 9, 10, 11, 12, 13, 14, 15, 16, 17, 18, 19, 20, 21, 22, 23], "kicked_atoms": [60], "direction_of_the_kick": [0, 0, 1], "moves_of_over_0.2_Å_by_the_end_of_the_trial_at_7.613_eV": {"Mo 49": [0.11, -0.21, 0.02], "N 60": [-0.39, 0.01, 2.87]}}, "run_times": ["r²SCAN relaxation in VASP (64 atoms): 733 s on 32 vCPUs (AMD EPYC).", "single point in VASP (r²SCAN), 6 runs (63 to 64 atoms): 218 to 1,479 s each on 32 vCPUs (AMD EPYC, Intel Xeon).", "single points of a free atom or molecule in VASP, in several spin states (r²SCAN) (1 atoms): 18 s on 16 vCPUs (AMD EPYC).", "a leg of a r²SCAN trajectory in VASP, 7 runs (64 atoms): 1,836 to 7,076 s each on 32 vCPUs (AMD EPYC, Intel Xeon).", "single points in VASP (r²SCAN, r²SCAN+rVV10, PBEsol, RPBE), 2 runs (63 to 64 atoms): 394 to 480 s each on 32 vCPUs (AMD EPYC, Intel Xeon).", "single points of a free atom or molecule in VASP, in several spin states (r²SCAN, r²SCAN+rVV10, PBEsol, RPBE) (1 atoms): 28 s on 16 vCPUs (AMD EPYC).", "r²SCAN single point in VASP, with Bader's charges by critic2 (64 atoms): 312 s on 32 vCPUs (AMD EPYC)."]}